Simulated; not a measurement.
{"series": "added H, on bare Al(110)", "what_changes": "the coverage", "about": "These values are gathered from the members' own records, and the series may have further members that aren't given here. A pair of members is compared in the methods that have both. The methods disagree on it if two put it in opposite orders, each by more than any stated margin, and it's otherwise too close to tell if one is within that margin. Signs are counted likewise. A percentage is null where the mean size is within the margin. Agreement between methods doesn't show that they're right.", "quantities": [{"quantity": "the mean energy of 1/2 H₂(g) → H(surface), in eV", "methods_and_checks": ["r²SCAN+rVV10, on the lowest structures that a search on learned potentials and DFT's relaxations found. A mean or a change counts from the starting surface. RPBE and rev-vdW-DF2 are single points on the r²SCAN+rVV10 structures and lattice, and of those only rev-vdW-DF2 has dispersion. The cell keeps the untreated lattice, so a modified layer can be strained. Energies have no zero-point, thermal or spin–orbit terms, and none is a barrier. Against measurements, r²SCAN+rVV10 overbound atoms on metals by a mean 12% of their bonds (28% for halogens), where RPBE erred by 5%, and its shifts of levels were off by 38%. Both missed our marks."], "members": [{"member": "1.1 per nm², or 1/8 for each (1×1) cell of the unreconstructed face", "note": "The added atoms lie on the surface, and break none of its back bonds.", "r²SCAN+rVV10": 0.02, "RPBE": 0.14, "rev-vdW-DF2": 0.07}, {"member": "2.2 per nm², or 1/4 for each (1×1) cell of the unreconstructed face", "note": "The added atoms lie on the surface, and break none of its back bonds.", "r²SCAN+rVV10": 0.02, "RPBE": 0.15, "rev-vdW-DF2": 0.07}, {"member": "4.4 per nm², or 1/2 for each (1×1) cell of the unreconstructed face", "note": "Back bonds broken in the cell: 6. Added atoms that lie beneath a neighbour: 0. Atoms other than H, N, O, S and halogens that lie over 1.2 Å from the starting places that they best match: 1 Al (up to 4.9 Å; 1 lifted by over 1.5 Å, and at most 1.5). New bonds among the surface's own atoms: 4 Al–Al.", "r²SCAN+rVV10": 0.0, "RPBE": 0.11, "rev-vdW-DF2": 0.03}, {"member": "6.7 per nm², or 3/4 for each (1×1) cell of the unreconstructed face", "note": "Back bonds broken in the cell: 6. Added atoms that lie beneath a neighbour: 0. Atoms other than H, N, O, S and halogens that lie over 1.2 Å from the starting places that they best match: 1 Al (up to 5.0 Å; 1 lifted by over 1.5 Å, and at most 1.8). New bonds among the surface's own atoms: 2 Al–Al.", "r²SCAN+rVV10": -0.03, "RPBE": 0.09, "rev-vdW-DF2": 0.0}, {"member": "8.9 per nm², or 1 for each (1×1) cell of the unreconstructed face", "note": "Back bonds broken in the cell: 6. Added atoms that lie beneath a neighbour: 0. Atoms other than H, N, O, S and halogens that lie over 1.2 Å from the starting places that they best match: 1 Al (up to 5.1 Å; 1 lifted by over 1.5 Å, and at most 1.8). New bonds among the surface's own atoms: 3 Al–Al.", "r²SCAN+rVV10": -0.03, "RPBE": 0.11, "rev-vdW-DF2": 0.01}, {"member": "13.3 per nm², or 3/2 for each (1×1) cell of the unreconstructed face", "note": "Back bonds broken in the cell: 10. Added atoms that lie beneath a neighbour: 0. Atoms other than H, N, O, S and halogens that lie over 1.2 Å from the starting places that they best match: 2 Al (up to 2.9 Å). New bonds among the surface's own atoms: 4 Al–Al.", "r²SCAN+rVV10": -0.02, "RPBE": 0.12, "rev-vdW-DF2": 0.01}, {"member": "17.8 per nm², or 2 for each (1×1) cell of the unreconstructed face", "note": "Back bonds broken in the cell: 27. Added atoms that lie beneath a neighbour: 0. Atoms other than H, N, O, S and halogens that lie over 1.2 Å from the starting places that they best match: 7 Al (up to 2.3 Å). New bonds among the surface's own atoms: 6 Al–Al.", "r²SCAN+rVV10": 0.0, "RPBE": 0.14, "rev-vdW-DF2": 0.02}, {"member": "26.7 per nm², or 3 for each (1×1) cell of the unreconstructed face", "note": "Back bonds broken in the cell: 40. Added atoms that lie beneath a neighbour: 10. Atoms other than H, N, O, S and halogens that lie over 1.2 Å from the starting places that they best match: 8 Al (up to 3.4 Å; 4 lifted by over 1.5 Å, and at most 2.5). With so many moved, another matching of the atoms could give far fewer broken and new bonds. New bonds among the surface's own atoms: 4 Al–Al.", "r²SCAN+rVV10": -0.04, "RPBE": 0.1, "rev-vdW-DF2": -0.02}], "agreement": {"margin": 0.03, "all methods": {"on_each_member's_sign": {"agree": 0, "disagree": 1, "too_close_to_tell": 7}, "on_each_pair's_order": {"agree": 6, "disagree": 0, "too_close_to_tell": 22}}, "RPBE against r²SCAN+rVV10": {"on_each_member's_sign": {"agree": 0, "disagree": 1, "too_close_to_tell": 7}, "on_each_pair's_order": {"agree": 6, "disagree": 0, "too_close_to_tell": 22}, "mean_difference": 0.13, "mean_absolute_difference_as_percent_of_the_mean_size": null, "mean_absolute_difference_in_changes_between_members_as_percent_of_their_mean_size": null}, "rev-vdW-DF2 against r²SCAN+rVV10": {"on_each_member's_sign": {"agree": 0, "disagree": 0, "too_close_to_tell": 8}, "on_each_pair's_order": {"agree": 10, "disagree": 0, "too_close_to_tell": 18}, "mean_difference": 0.0338, "mean_absolute_difference_as_percent_of_the_mean_size": null, "mean_absolute_difference_in_changes_between_members_as_percent_of_their_mean_size": null}}}, {"quantity": "the change of the work function, in eV", "methods_and_checks": [{"for": ["1.1 per nm², or 1/8 for each (1×1) cell of the unreconstructed face", "2.2 per nm², or 1/4 for each (1×1) cell of the unreconstructed face"], "about": "r²SCAN+rVV10, on the lowest structures that a search on learned potentials and DFT's relaxations found. A mean or a change counts from the starting surface. RPBE and rev-vdW-DF2 are single points on the r²SCAN+rVV10 structures and lattice, and of those only rev-vdW-DF2 has dispersion. The cell keeps the untreated lattice, so a modified layer can be strained. Energies have no zero-point, thermal or spin–orbit terms, and none is a barrier. Against measurements, r²SCAN+rVV10 overbound atoms on metals by a mean 12% of their bonds (28% for halogens), where RPBE erred by 5%, and its shifts of levels were off by 38%. Both missed our marks."}, {"for": ["4.4 per nm², or 1/2 for each (1×1) cell of the unreconstructed face", "6.7 per nm², or 3/4 for each (1×1) cell of the unreconstructed face", "8.9 per nm², or 1 for each (1×1) cell of the unreconstructed face", "13.3 per nm², or 3/2 for each (1×1) cell of the unreconstructed face", "17.8 per nm², or 2 for each (1×1) cell of the unreconstructed face", "26.7 per nm², or 3 for each (1×1) cell of the unreconstructed face"], "about": "r²SCAN+rVV10, on the lowest structures that a search on learned potentials and DFT's relaxations found. A mean or a change counts from the starting surface. RPBE and rev-vdW-DF2 are single points on the r²SCAN+rVV10 structures and lattice, and of those only rev-vdW-DF2 has dispersion. The cell keeps the untreated lattice, so a modified layer can be strained. Energies have no zero-point, thermal or spin–orbit terms, and none is a barrier. Against measurements, r²SCAN+rVV10 overbound atoms on metals by a mean 12% of their bonds (28% for halogens), where RPBE erred by 5%, and its shifts of levels were off by 38%. Both missed our marks. A rebuilt layer's shift of levels depends on the structure that its search ended in, which all the methods share. In 76 such layers a second search moved it by a mean 22% (0.24 eV) in r²SCAN+rVV10, and by up to 2 eV, with a change of sign. It moved 78 plain overlayers' shifts by a mean 4%, and seven of those by 0.05 to 0.5 eV."}], "members": [{"member": "1.1 per nm², or 1/8 for each (1×1) cell of the unreconstructed face", "r²SCAN+rVV10": 0.21, "RPBE": 0.21, "rev-vdW-DF2": 0.2}, {"member": "2.2 per nm², or 1/4 for each (1×1) cell of the unreconstructed face", "r²SCAN+rVV10": 0.39, "RPBE": 0.38, "rev-vdW-DF2": 0.37}, {"member": "4.4 per nm², or 1/2 for each (1×1) cell of the unreconstructed face", "r²SCAN+rVV10": 0.4, "RPBE": 0.4, "rev-vdW-DF2": 0.38}, {"member": "6.7 per nm², or 3/4 for each (1×1) cell of the unreconstructed face", "r²SCAN+rVV10": 0.46, "RPBE": 0.46, "rev-vdW-DF2": 0.44}, {"member": "8.9 per nm², or 1 for each (1×1) cell of the unreconstructed face", "r²SCAN+rVV10": 0.54, "RPBE": 0.55, "rev-vdW-DF2": 0.52}, {"member": "13.3 per nm², or 3/2 for each (1×1) cell of the unreconstructed face", "r²SCAN+rVV10": 0.36, "RPBE": 0.38, "rev-vdW-DF2": 0.36}, {"member": "17.8 per nm², or 2 for each (1×1) cell of the unreconstructed face", "r²SCAN+rVV10": -0.16, "RPBE": -0.1, "rev-vdW-DF2": -0.08}, {"member": "26.7 per nm², or 3 for each (1×1) cell of the unreconstructed face", "r²SCAN+rVV10": -0.86, "RPBE": -0.71, "rev-vdW-DF2": -0.69}], "agreement": {"margin": 0.03, "all methods": {"on_each_member's_sign": {"agree": 8, "disagree": 0}, "on_each_pair's_order": {"agree": 25, "disagree": 0, "too_close_to_tell": 3}}, "RPBE against r²SCAN+rVV10": {"on_each_member's_sign": {"agree": 8, "disagree": 0}, "on_each_pair's_order": {"agree": 25, "disagree": 0, "too_close_to_tell": 3}, "mean_difference": 0.0288, "mean_absolute_difference_as_percent_of_the_mean_size": 7.4, "mean_absolute_difference_in_changes_between_members_as_percent_of_their_mean_size": 11.0}, "rev-vdW-DF2 against r²SCAN+rVV10": {"on_each_member's_sign": {"agree": 8, "disagree": 0}, "on_each_pair's_order": {"agree": 25, "disagree": 0, "too_close_to_tell": 3}, "mean_difference": 0.02, "mean_absolute_difference_as_percent_of_the_mean_size": 10.1, "mean_absolute_difference_in_changes_between_members_as_percent_of_their_mean_size": 14.1}}}, {"quantity": "the energy to take off AlH(g), in eV", "methods_and_checks": ["r²SCAN+rVV10. Each value is one local removal from the lowest structure that a search found, with ligands from within 5 Å. What stays behind was only relaxed, so a value is an upper bound, and can jump by several eV between members with the atom that was within reach and how well its hole heals. All the methods share those structures, so their agreement doesn't make such a jump a trend in etching. None has been checked against a measurement. RPBE and rev-vdW-DF2 are single points on the r²SCAN+rVV10 structures and lattice, and of those only rev-vdW-DF2 has dispersion. The cell keeps the untreated lattice, so a modified layer can be strained. Energies have no zero-point, thermal or spin–orbit terms, and none is a barrier."], "members": [{"member": "1.1 per nm², or 1/8 for each (1×1) cell of the unreconstructed face", "note": "Bonds cut: 7 Al–Al. It had 1 of its 1 ligand already.", "r²SCAN+rVV10": 3.22, "RPBE": 2.46, "rev-vdW-DF2": 2.67}, {"member": "2.2 per nm², or 1/4 for each (1×1) cell of the unreconstructed face", "note": "Bonds cut: 6 Al–Al. It had 1 of its 1 ligand already.", "r²SCAN+rVV10": 3.11, "RPBE": 2.36, "rev-vdW-DF2": 2.59}, {"member": "4.4 per nm², or 1/2 for each (1×1) cell of the unreconstructed face", "note": "Bonds cut: 6 Al–Al and 2 Al–H. It had none of its 1 ligand, and took 1 from other atoms.", "r²SCAN+rVV10": 3.18, "RPBE": 2.43, "rev-vdW-DF2": 2.72}, {"member": "6.7 per nm², or 3/4 for each (1×1) cell of the unreconstructed face", "note": "Bonds cut: 6 Al–Al and 2 Al–H. It had none of its 1 ligand, and took 1 from other atoms.", "r²SCAN+rVV10": 3.14, "RPBE": 2.41, "rev-vdW-DF2": 2.7}, {"member": "8.9 per nm², or 1 for each (1×1) cell of the unreconstructed face", "note": "Bonds cut: 6 Al–Al. It had 1 of its 1 ligand already.", "r²SCAN+rVV10": 3.2, "RPBE": 2.42, "rev-vdW-DF2": 2.68}, {"member": "13.3 per nm², or 3/2 for each (1×1) cell of the unreconstructed face", "note": "Bonds cut: 4 Al–Al and 3 Al–H. It had 1 of its 1 ligand already.", "r²SCAN+rVV10": 3.4, "RPBE": 2.63, "rev-vdW-DF2": 2.88}], "agreement": {"margin": 0.03, "all methods": {"on_each_member's_sign": {"agree": 6, "disagree": 0}, "on_each_pair's_order": {"agree": 8, "disagree": 1, "too_close_to_tell": 6}}, "RPBE against r²SCAN+rVV10": {"on_each_member's_sign": {"agree": 6, "disagree": 0}, "on_each_pair's_order": {"agree": 9, "disagree": 0, "too_close_to_tell": 6}, "mean_difference": -0.757, "mean_absolute_difference_as_percent_of_the_mean_size": 23.6, "mean_absolute_difference_in_changes_between_members_as_percent_of_their_mean_size": 18.7}, "rev-vdW-DF2 against r²SCAN+rVV10": {"on_each_member's_sign": {"agree": 6, "disagree": 0}, "on_each_pair's_order": {"agree": 8, "disagree": 1, "too_close_to_tell": 6}, "mean_difference": -0.502, "mean_absolute_difference_as_percent_of_the_mean_size": 15.6, "mean_absolute_difference_in_changes_between_members_as_percent_of_their_mean_size": 42.7}}}, {"quantity": "the energy to take off AlH₃(g), in eV", "methods_and_checks": ["r²SCAN+rVV10. Each value is one local removal from the lowest structure that a search found, with ligands from within 5 Å. What stays behind was only relaxed, so a value is an upper bound, and can jump by several eV between members with the atom that was within reach and how well its hole heals. All the methods share those structures, so their agreement doesn't make such a jump a trend in etching. None has been checked against a measurement. RPBE and rev-vdW-DF2 are single points on the r²SCAN+rVV10 structures and lattice, and of those only rev-vdW-DF2 has dispersion. The cell keeps the untreated lattice, so a modified layer can be strained. Energies have no zero-point, thermal or spin–orbit terms, and none is a barrier."], "members": [{"member": "4.4 per nm², or 1/2 for each (1×1) cell of the unreconstructed face", "note": "Bonds cut: 5 Al–Al and 3 Al–H. It had 3 of its 3 ligands already. With the rest in its lowest known form it would be 1.66 eV in r²SCAN+rVV10.", "r²SCAN+rVV10": 1.77, "RPBE": 1.1, "rev-vdW-DF2": 1.45}, {"member": "6.7 per nm², or 3/4 for each (1×1) cell of the unreconstructed face", "note": "Bonds cut: 6 Al–Al and 6 Al–H. It had none of its 3 ligands, and took 3 from other atoms.", "r²SCAN+rVV10": 1.88, "RPBE": 1.13, "rev-vdW-DF2": 1.62}, {"member": "8.9 per nm², or 1 for each (1×1) cell of the unreconstructed face", "note": "Bonds cut: 6 Al–Al and 5 Al–H. It had 1 of its 3 ligands, and took 2 from other atoms.", "r²SCAN+rVV10": 1.67, "RPBE": 0.93, "rev-vdW-DF2": 1.4}, {"member": "13.3 per nm², or 3/2 for each (1×1) cell of the unreconstructed face", "note": "Bonds cut: 6 Al–Al and 3 Al–H. It had 3 of its 3 ligands already.", "r²SCAN+rVV10": 1.88, "RPBE": 1.06, "rev-vdW-DF2": 1.61}, {"member": "17.8 per nm², or 2 for each (1×1) cell of the unreconstructed face", "note": "Bonds cut: 9 Al–Al and 6 Al–H. It had none of its 3 ligands, and took 3 from other atoms.", "r²SCAN+rVV10": 2.14, "RPBE": 1.24, "rev-vdW-DF2": 1.72}, {"member": "26.7 per nm², or 3 for each (1×1) cell of the unreconstructed face", "note": "Bonds cut: 3 Al–Al and 8 Al–H. It had 3 of its 3 ligands, but by the net change it left 1 of those behind, and took 1 from other atoms.", "r²SCAN+rVV10": 2.11, "RPBE": 1.41, "rev-vdW-DF2": 1.91}], "agreement": {"margin": 0.03, "all methods": {"on_each_member's_sign": {"agree": 6, "disagree": 0}, "on_each_pair's_order": {"agree": 11, "disagree": 1, "too_close_to_tell": 3}}, "RPBE against r²SCAN+rVV10": {"on_each_member's_sign": {"agree": 6, "disagree": 0}, "on_each_pair's_order": {"agree": 11, "disagree": 1, "too_close_to_tell": 3}, "mean_difference": -0.763, "mean_absolute_difference_as_percent_of_the_mean_size": 40.0, "mean_absolute_difference_in_changes_between_members_as_percent_of_their_mean_size": 45.1}, "rev-vdW-DF2 against r²SCAN+rVV10": {"on_each_member's_sign": {"agree": 6, "disagree": 0}, "on_each_pair's_order": {"agree": 13, "disagree": 0, "too_close_to_tell": 2}, "mean_difference": -0.29, "mean_absolute_difference_as_percent_of_the_mean_size": 15.2, "mean_absolute_difference_in_changes_between_members_as_percent_of_their_mean_size": 38.0}}}, {"quantity": "the energy to take off Al(g), in eV", "methods_and_checks": ["r²SCAN+rVV10. Each value is one local removal from the lowest structure that a search found, with ligands from within 5 Å. What stays behind was only relaxed, so a value is an upper bound, and can jump by several eV between members with the atom that was within reach and how well its hole heals. All the methods share those structures, so their agreement doesn't make such a jump a trend in etching. None has been checked against a measurement. RPBE and rev-vdW-DF2 are single points on the r²SCAN+rVV10 structures and lattice, and of those only rev-vdW-DF2 has dispersion. The cell keeps the untreated lattice, so a modified layer can be strained. Energies have no zero-point, thermal or spin–orbit terms, and none is a barrier."], "members": [{"member": "17.8 per nm², or 2 for each (1×1) cell of the unreconstructed face", "note": "Bonds cut: 5 Al–Al and 4 Al–H.", "r²SCAN+rVV10": 4.2, "RPBE": 3.48, "rev-vdW-DF2": 3.69}, {"member": "26.7 per nm², or 3 for each (1×1) cell of the unreconstructed face", "note": "Bonds cut: 2 Al–Al and 4 Al–H.", "r²SCAN+rVV10": 3.62, "RPBE": 3.12, "rev-vdW-DF2": 3.27}], "agreement": {"margin": 0.03, "all methods": {"on_each_member's_sign": {"agree": 2, "disagree": 0}, "on_each_pair's_order": {"agree": 1, "disagree": 0}}, "RPBE against r²SCAN+rVV10": {"on_each_member's_sign": {"agree": 2, "disagree": 0}, "on_each_pair's_order": {"agree": 1, "disagree": 0}, "mean_difference": -0.61, "mean_absolute_difference_as_percent_of_the_mean_size": 15.6, "mean_absolute_difference_in_changes_between_members_as_percent_of_their_mean_size": 37.9}, "rev-vdW-DF2 against r²SCAN+rVV10": {"on_each_member's_sign": {"agree": 2, "disagree": 0}, "on_each_pair's_order": {"agree": 1, "disagree": 0}, "mean_difference": -0.43, "mean_absolute_difference_as_percent_of_the_mean_size": 11.0, "mean_absolute_difference_in_changes_between_members_as_percent_of_their_mean_size": 27.6}}}]}